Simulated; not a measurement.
{"formula": "MgIr5", "space_group": "R32", "property": "relaxed structure and formation energy", "method": {"name": "r²SCAN", "program": "dft", "known_error": "On alloys and other crystals with few anions or none in our tests, it missed measured formation enthalpies by 0.05 eV per atom and volumes by 1.5% on average. Its competing phases and elements may have used any of our builds. Put on one zero, their energies agreed within 0.13 meV per atom in nine of ten, but about one magnetic run in fifty ended in another state."}, "notes": ["A learned potential took the relaxation's first steps, and DFT finished it. No distortion of lower symmetry was looked for, except any that an order of spins or orbitals brings, so the crystal may be unstable against one.", "The values with spin–orbit coupling rest on a further run, with no atom moved. All the others leave it out.", "The hull is built from a list of measured and predicted phases of these elements, in the same method. Most of those were relaxed by a learned potential and then loosely by DFT, which in a few left the potential's cell as it was.", "In our tests the cohesive energies of 22 transition metals missed by 0.4 eV per atom on average, and a compound carries its elements' errors in proportion.", "The states at the Fermi level are averaged over about 0.1 eV.", "A label such as Ir1 counts that element's sites, in the structure's order.", "The formation energy is relative to hcp Mg and fcc Ir.", "Our list of phases has no other structure of this formula, so none was compared."], "structure": {"cell": {"a": 4.76, "c": 13.159}, "sites": [["Mg", "3a", 0, 0, 0], ["Ir", "6c", 0, 0, 0.329], ["Ir", "9e", 0.3314, 0, 0.5]], "relaxed_in": "r²SCAN", "before_relaxation": {"source": "a calculated one from the Alexandria database", "space_group": "R32", "cell": {"a": 4.803, "c": 13.244}, "sites": [["Mg", "3a", 0, 0, 0], ["Ir", "6c", 0, 0, 0.3294], ["Ir", "9e", 0.3319, 0, 0.5]]}}, "values": {"formation_energy_eV_per_atom": -0.102, "energy_above_hull_meV_per_atom": 95, "cohesive_energy_eV_per_atom": 6.32, "band_gap_eV": 0.0, "states_at_fermi_level_per_eV_per_atom": 1.17, "unenhanced_sommerfeld_coefficient_mJ_per_K2_per_mol_of_atoms": 2.76, "density_g_per_cm3": 19.01, "volume_Å3_per_atom": 14.35, "magnetic_order": "none", "formation_energy_with_spin_orbit_eV_per_atom": -0.105, "band_gap_with_spin_orbit_eV": 0.0, "states_at_fermi_level_with_spin_orbit_per_eV_per_atom": 1.16, "dimensions_of_bonding": 3, "is_polar": false, "nearest_neighbours_Å": {"Ir–Ir": 2.66, "Mg–Ir": 2.71}, "neighbours": {"Mg": "12 Ir (6 at 2.71 and 6 at 2.75 Å) [anticuboctahedron]", "Ir1": "9 Ir (3 at 2.66 and 6 at 2.75 Å) and 3 Mg at 2.75 Å [anticuboctahedron]", "Ir2": "10 Ir at 2.66 to 2.76 Å and 2 Mg at 2.71 Å [anticuboctahedron]"}, "lowest_mixture_of_other_formulas": [{"formula": "MgIr7", "space_group": "Fm-3m", "share_of_atoms": 0.667, "formation_energy_eV_per_atom": -0.155, "structure_is_from": "Alexandria"}, {"formula": "MgIr3", "space_group": "Imm2", "share_of_atoms": 0.333, "formation_energy_eV_per_atom": -0.28, "structure_is_by_analogy": true}], "energy_above_that_mixture_meV_per_atom": 95}, "notes_on_the_results": {"notes": ["Weak moments appear on a coarse mesh of k-points, but not on the finest."]}, "run_times": {"relaxation_and_ground_state": ["The learned potential PET-MAD, first guess at the structure, which DFT may not use (6 atoms): 20 s on 4 vCPUs (Intel Xeon).", "r²SCAN single point, 12 runs: from 12 s (6 atoms, 432 k-points, light settings) to 2.0 min (6 atoms, 11×11×11 k-mesh, spin-polarised) on 4 vCPUs (Intel Xeon), summing to 7.5 min.", "r²SCAN single point, 4 runs (12 atoms, spin-polarised, light settings): from 22 s to 45 s (both of those: 256 k-points) on 16 vCPUs (Intel Xeon), summing to 2.0 min.", "r²SCAN relaxation, 2 runs (6 atoms): 13 s (11×11×11 k-mesh, 4 steps) and 19 s (448 k-points, spin-polarised, 5 steps) on 16 vCPUs (Intel Xeon).", "r²SCAN single point with band energies (6 atoms, 8×8×8 k-mesh, bands at 288 k-points): 38 s on 4 vCPUs (Intel Xeon).", "r²SCAN single point with density of states (6 atoms, 6×6×6 k-mesh, 12×12×12 k-mesh for the density of states): 22 s on 4 vCPUs (Intel Xeon).", "r²SCAN+SOC single point with density of states (6 atoms, 6×6×6 k-mesh, 12×12×12 k-mesh for the density of states): 22 s on 16 vCPUs (Intel Xeon).", "Together these used 82 vCPU-minutes."]}}